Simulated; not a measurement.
{"formula": "FeCoIr3", "space_group": "R3m", "property": "plasma frequency and Fermi velocity", "method": {"name": "r²SCAN", "program": "The DFT code and BoltzTraP2 26.3.1", "known_error": "In our tests on 28 metals, its plasma frequencies missed the measured ones by 13% in the median and were mostly too high, most of all in the magnets Fe and FeSn, at 1.7 and 2.6 times the measured."}, "notes": ["BoltzTraP2 interpolated the bands from 299 irreducible k-points. The sums over the Fermi surface are at 300 K, without spin–orbit coupling. The plasma frequency is Drude's, unscreened. All electrons are taken to have one mean free path λ, which isn't calculated. Correlations that make electrons heavier are left out.", "These are the figures of the magnetic order that is given, and can change much with that order.", "The remaining notes are on the crystal's structure and ground state.", "r²SCAN puts the magnetic metals Cr, Fe and Co too low in energy beside many of their compounds, so one that has been made can seem unstable, most of all where that element is among its competing phases.", "r²SCAN can give a metal moments that are too large, or that the real one lacks, and can choose the wrong order."], "values": {"plasma_frequency_eV": 6.25, "rms_fermi_velocity_1e5_m_per_s": 4.59, "resistivity_times_mean_free_path_1e-16_ohm_m2": 6.56, "lowest_plasma_frequency_eV": 3.3, "highest_plasma_frequency_eV": 7.29, "resistivity_times_mean_free_path_along_best_axis_1e-16_ohm_m2": 5.05, "resistivity_times_mean_free_path_along_worst_axis_1e-16_ohm_m2": 16.3, "spin_polarisation_of_current_percent": 3}, "structure": {"cell": {"a": 2.682, "c": 32.022}, "sites": [["Fe", "3a", 0, 0, 0], ["Co", "3a", 0, 0, 0.2018], ["Ir", "3a", 0, 0, 0.3989], ["Ir", "3a", 0, 0, 0.6006], ["Ir", "3a", 0, 0, 0.8041]], "relaxed_in": "r²SCAN", "starting_structure": "a calculated one from the Alexandria database"}, "ground_state": {"method": "r²SCAN", "program": "dft", "energy_above_hull_meV_per_atom": 81, "magnetic_order": "ferrimagnetic"}, "notes_on_the_results": {"notes": ["The plasma frequency is 7.29 eV in the ab plane and 3.30 along c, with a root mean square of 6.25.", "The resistivity times λ is 5.05 × 10⁻¹⁶ Ω m² in the ab plane and 16.3 along c, with a harmonic mean of 6.56.", "The mean plasma frequency is 4.49 eV for the majority spin and 4.35 eV for the minority spin, which add in squares. In these sums the two spins have 0.49 and 0.45 states per eV and atom, with root-mean-square velocities of 4.55 and 4.63 × 10⁵ m/s. With one relaxation time, the current's spin polarisation is 3%, in favour of the majority spin."]}, "run_times": {"this_property": ["r²SCAN single point with band energies (5 atoms, 1,568 k-points, bands at 132 k-points, spin-polarised): 48 s on 4 vCPUs (AMD EPYC).", "r²SCAN single point with band energies, 2 runs (5 atoms, 1,568 k-points, spin-polarised): 19 s (bands at 320 k-points) and 25 s (bands at 299 k-points) on 16 vCPUs (AMD EPYC).", "BoltzTraP2, band interpolation and Boltzmann transport, 2 runs (5 atoms, 18 bands): 19 s (132 irreducible k-points) and 20 s (299 irreducible k-points) on 4 vCPUs (Intel Xeon).", "Together these used 18 vCPU-minutes."]}}